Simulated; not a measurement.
{"conductor": "Pt2Al3 (space group P-3m1)", "space_group": "P-3m1 (164)", "shape": "a free-standing (10-10) film with both faces ending in Al", "atoms_in_the_bare_cut's_repeat": "Al16Pt10", "nominal_thickness_nm_at_r²SCAN's_lattice": 1.9, "series": ["The (10-10) films of Pt2Al3 (space group P-3m1) with both faces ending in Al", "Conductors' bare films of about 1.8 nm in thickness"], "about": "The ballistic conductance counts the channels that are open along the current, with the atoms at rest. It's the most that this perfect periodic structure could pass, with ideal contacts, and isn't a resistivity: a real line conducts far less once it's longer than a mean free path, and roughness can scatter its surface's states most.", "method": "Plane-wave PAW DFT in VASP, in r²SCAN, PBEsol, RPBE and PBEsol+SOC, at 450 eV, with the datasets Al and Pt, about 15 Å of vacuum and no dipole correction. The structure is r²SCAN's, and in PBEsol and RPBE it's scaled evenly to that method's own bulk volume, without being relaxed again. PBEsol+SOC adds spin–orbit coupling to PBEsol's converged potential, without further self-consistency. The self-consistent run, which gives the work function, has a Gaussian smearing of 0.06 eV, and k-points that span 60 Å or more. In its fixed potential we took the bands and their slopes at 312 k-points in r²SCAN, on a mesh that is 2 times as fine near the Fermi level. Our own script then continued each level linearly across its cell of that mesh, found the chemical potential at 300 K, and averaged the number of open channels over the electrons' energies. The bulk's values are calculated likewise, along the same direction. The nominal thickness is that of a layer that holds the conductor's atoms at the bulk's mean volume for an atom. The excess energy is at 0 K, over as much of the bulk crystal as its atoms make, with the rest as Al metal. That is a lower bound, as the conductor may form a richer compound before it can stand beside that element. 1 fΩ m² is 10⁻¹⁵ Ω m², and one quantum is 77.5 µS.", "structure_found_by": "It's a flat cut through the crystal. It keeps r²SCAN's bulk lattice along its plane, in the shortest repeat. PBEsol relaxed all its atoms, both as cut and from a shaken start with no symmetry. The shaken one ended no lower, to within 8 meV, so r²SCAN then relaxed the other. Longer repeats and other packings weren't searched, so it needn't be the lowest form, and a real film might reconstruct or break up. r²SCAN's relaxation has 0.1 eV of smearing, and k-points that span 40 Å or more. With those it also tried a start with parallel moments and one with mixed signs. No moment of 0.1 μB stayed that lowers the cell by 3 meV, so the final runs start with no spin.", "tests": "Our sums gave free electrons' exact conductance within 1% in one, two and three dimensions, but they can miscount at a node or a small gap, usually upwards, unless the mesh there is very fine. Several metals' bulk conductances are within about 1% of those that a second code, our DFT code, gave by another method, and CoSi's and CuAl2's within 3%. A finer mesh moved most tested bulks' by at most about 1%. In seven films, of Cu, Ru, Mo, NiAl, MoP, CoSi and NbAs, a cutoff of 600 eV, 5 Å more vacuum, denser k-points or a finer mesh for the bands moved r²SCAN's conductance by at most 1.1%, its excess energy by 0.4% and its work function by 0.03 eV (0.7%). ", "lab_check": "The conductance hasn't been checked against measurements. The work functions missed our check, on 24 clean faces of ten elements, in films of 1.5 nm or more, against Derry, Kern and Worth's recommended values (as arXiv:1902.07811 quotes them). On average r²SCAN's were 0.28 eV (5.9%) off, PBEsol's 0.20 eV (4.2%) and RPBE's 0.41 eV (8.7%), mostly too low, where our mark was 5%. Their changes between faces were 38 to 43% off, against a mark of 35%, though about 89% had the right sign.", "results": {"r²SCAN": {"ballistic_conductance_along": {"[1-210]": {"in_quanta_of_2e2_over_h_per_nm_of_width": 9.73, "per_area_of_the_cross_section_per_fOhm_m2": 0.398, "the_bulk's_per_fOhm_m2": 0.484, "over_the_bulk's": 0.822, "quanta_with_the_chemical_potential_shifted_by_eV": {"-0.2": 10.8, "-0.1": 10.3, "+0.1": 8.73, "+0.2": 8.43}, "conductivity_over_the_bulk's_if_all_states_had_one_lifetime": 0.75}, "[0001]": {"in_quanta_of_2e2_over_h_per_nm_of_width": 6.17, "per_area_of_the_cross_section_per_fOhm_m2": 0.252, "the_bulk's_per_fOhm_m2": 0.32, "over_the_bulk's": 0.787, "quanta_with_the_chemical_potential_shifted_by_eV": {"-0.2": 7.28, "-0.1": 6.56, "+0.1": 5.74, "+0.2": 5.61}, "conductivity_over_the_bulk's_if_all_states_had_one_lifetime": 0.644}}, "density_of_states_at_the_chemical_potential_per_eV_and_atom_of_the_conductor": 0.16, "the_bulk's_density_of_states": 0.167, "work_function_eV": 3.94, "excess_energy_eV_per_atom": 0.144, "excess_energy_per_nominal_surface_J_m2": 1.37}, "PBEsol": {"lengths_scaled_by": 0.9989, "ballistic_conductance_along": {"[1-210]": {"in_quanta_of_2e2_over_h_per_nm_of_width": 9.66, "per_area_of_the_cross_section_per_fOhm_m2": 0.395, "the_bulk's_per_fOhm_m2": 0.485, "over_the_bulk's": 0.815, "quanta_with_the_chemical_potential_shifted_by_eV": {"-0.2": 11.0, "-0.1": 10.3, "+0.1": 8.75, "+0.2": 8.67}, "conductivity_over_the_bulk's_if_all_states_had_one_lifetime": 0.75}, "[0001]": {"in_quanta_of_2e2_over_h_per_nm_of_width": 6.23, "per_area_of_the_cross_section_per_fOhm_m2": 0.255, "the_bulk's_per_fOhm_m2": 0.33, "over_the_bulk's": 0.773, "quanta_with_the_chemical_potential_shifted_by_eV": {"-0.2": 7.69, "-0.1": 6.7, "+0.1": 5.81, "+0.2": 5.66}, "conductivity_over_the_bulk's_if_all_states_had_one_lifetime": 0.629}}, "density_of_states_at_the_chemical_potential_per_eV_and_atom_of_the_conductor": 0.17, "the_bulk's_density_of_states": 0.176, "work_function_eV": 3.92, "excess_energy_eV_per_atom": 0.149, "excess_energy_per_nominal_surface_J_m2": 1.42}, "RPBE": {"lengths_scaled_by": 1.0132, "ballistic_conductance_along": {"[1-210]": {"in_quanta_of_2e2_over_h_per_nm_of_width": 9.62, "per_area_of_the_cross_section_per_fOhm_m2": 0.388, "the_bulk's_per_fOhm_m2": 0.474, "over_the_bulk's": 0.82, "quanta_with_the_chemical_potential_shifted_by_eV": {"-0.2": 10.9, "-0.1": 10.2, "+0.1": 8.67, "+0.2": 9.17}, "conductivity_over_the_bulk's_if_all_states_had_one_lifetime": 0.756}, "[0001]": {"in_quanta_of_2e2_over_h_per_nm_of_width": 6.22, "per_area_of_the_cross_section_per_fOhm_m2": 0.251, "the_bulk's_per_fOhm_m2": 0.323, "over_the_bulk's": 0.777, "quanta_with_the_chemical_potential_shifted_by_eV": {"-0.2": 7.73, "-0.1": 6.71, "+0.1": 5.8, "+0.2": 5.88}, "conductivity_over_the_bulk's_if_all_states_had_one_lifetime": 0.644}}, "density_of_states_at_the_chemical_potential_per_eV_and_atom_of_the_conductor": 0.176, "the_bulk's_density_of_states": 0.181, "work_function_eV": 3.82, "excess_energy_eV_per_atom": 0.123, "excess_energy_per_nominal_surface_J_m2": 1.15}, "PBEsol+SOC": {"lengths_scaled_by": 0.9989, "ballistic_conductance_along": {"[1-210]": {"in_quanta_of_2e2_over_h_per_nm_of_width": 9.23, "per_area_of_the_cross_section_per_fOhm_m2": 0.378, "the_bulk's_per_fOhm_m2": 0.478, "over_the_bulk's": 0.79, "quanta_with_the_chemical_potential_shifted_by_eV": {"-0.2": 10.8, "-0.1": 10.1, "+0.1": 8.77, "+0.2": 8.57}, "conductivity_over_the_bulk's_if_all_states_had_one_lifetime": 0.72}, "[0001]": {"in_quanta_of_2e2_over_h_per_nm_of_width": 5.74, "per_area_of_the_cross_section_per_fOhm_m2": 0.235, "the_bulk's_per_fOhm_m2": 0.304, "over_the_bulk's": 0.772, "quanta_with_the_chemical_potential_shifted_by_eV": {"-0.2": 7.13, "-0.1": 6.29, "+0.1": 5.43, "+0.2": 5.2}, "conductivity_over_the_bulk's_if_all_states_had_one_lifetime": 0.642}}, "density_of_states_at_the_chemical_potential_per_eV_and_atom_of_the_conductor": 0.151, "the_bulk's_density_of_states": 0.178}}, "agreement_on_the_conductance_per_area": {"[1-210]": {"range_across_methods_as_percent_of_their_mean": 5, "it_is": "below the bulk's in every method"}, "[0001]": {"range_across_methods_as_percent_of_their_mean": 8, "it_is": "below the bulk's in every method"}}, "inside_the_film": {"about": "In r²SCAN. The shares of the conductance along [1-210] weigh each state by its projections on the atoms' spheres, which favour d orbitals.", "layers": 16, "spacings_of_the_top_layers_in_the_bulk_and_here_A": [[1.215, 1.196], [1.215, 1.207], [1.215, 1.162]], "percent_of_the_conductance_by_layer_from_the_top": [["Al", 1.8], ["AlPt", 7.1], ["AlPt", 8.0], ["Al", 1.0], ["AlPt", 10.2], ["AlPt", 10.7], ["Al", 1.4], ["AlPt", 9.8], ["AlPt", 9.8], ["Al", 1.4], ["AlPt", 10.7], ["AlPt", 10.2], ["Al", 1.0], ["AlPt", 8.0], ["AlPt", 7.1], ["Al", 1.8]]}, "structure_in_r²SCAN": {"repeat_A": [[4.2083, 0.0, 0.0], [0.0, 5.1892, 0.0]], "currents'_directions": {"[1-210]": [1.0, 0.0, 0.0], "[0001]": [0.0, 1.0, 0.0]}, "atoms_A": [["Al", 2.104, 0.396, 7.545], ["Pt", 0.0, 0.781, 8.647], ["Al", 0.0, 3.278, 8.833], ["Pt", 2.104, 4.273, 9.901], ["Al", 2.104, 1.788, 9.994], ["Al", 0.0, -0.006, 11.11], ["Pt", 2.104, 0.854, 12.364], ["Al", 2.104, 3.358, 12.349], ["Pt", 0.0, 4.322, 13.552], ["Al", 0.0, 1.828, 13.566], ["Al", 2.104, -0.018, 14.786], ["Pt", 0.0, 0.863, 15.989], ["Al", 0.0, 3.359, 15.995], ["Pt", 2.104, 4.326, 17.211], ["Al", 2.104, 1.83, 17.205], ["Al", 0.0, 0.018, 18.414], ["Pt", 2.104, 0.867, 19.648], ["Al", 2.104, 3.362, 19.634], ["Pt", 0.0, 4.335, 20.836], ["Al", 0.0, 1.831, 20.851], ["Al", 2.104, 0.006, 22.09], ["Pt", 0.0, 0.916, 23.299], ["Al", 0.0, 3.401, 23.206], ["Pt", 2.104, 4.409, 24.553], ["Al", 2.104, 1.911, 24.367], ["Al", 0.0, -0.396, 25.655]]}, "run_times": ["r²SCAN relaxation of a bulk crystal, in VASP, 4 runs (1 to 5 atoms): 12 to 203 s each on 16 vCPUs (AMD EPYC, Intel Xeon).", "r²SCAN bands of a bulk crystal, in VASP (5 atoms): 246 s on 32 vCPUs (AMD EPYC).", "PBEsol relaxation of a bulk crystal, in VASP, 4 runs (1 to 5 atoms): 6 to 69 s each on 16 vCPUs (AMD EPYC).", "PBEsol bands of a bulk crystal, in VASP (5 atoms): 150 s on 32 vCPUs (Intel Xeon).", "RPBE relaxation of a bulk crystal, in VASP, 4 runs (1 to 5 atoms): 6 to 86 s each on 16 vCPUs (AMD EPYC).", "RPBE bands of a bulk crystal, in VASP (5 atoms): 104 s on 32 vCPUs (AMD EPYC).", "PBEsol bands with spin–orbit coupling of a bulk crystal, in VASP (5 atoms): 819 s on 32 vCPUs (AMD EPYC).", "PBEsol relaxation of a film, in VASP, 2 runs (26 atoms): 491 to 953 s each on 32 vCPUs (AMD EPYC).", "r²SCAN relaxation of a film, in VASP (26 atoms): 839 s on 32 vCPUs (Intel Xeon).", "r²SCAN single point of a film, in VASP, 2 runs (26 atoms): 966 to 1,065 s each on 32 vCPUs (AMD EPYC, Intel Xeon).", "r²SCAN bands of a film, in VASP (26 atoms): 7,870 s on 32 vCPUs (AMD EPYC).", "r²SCAN single point of a bulk crystal, in VASP, 2 runs (1 to 5 atoms): 20 to 720 s each on 16 vCPUs (AMD EPYC).", "PBEsol bands of a film, in VASP (26 atoms): 2,863 s on 32 vCPUs (Intel Xeon).", "PBEsol single point of a bulk crystal, in VASP, 2 runs (1 to 5 atoms): 5 to 121 s each on 16 vCPUs (AMD EPYC).", "RPBE bands of a film, in VASP (26 atoms): 2,247 s on 32 vCPUs (Intel Xeon).", "RPBE single point of a bulk crystal, in VASP, 2 runs (1 to 5 atoms): 37 to 217 s each on 16 vCPUs (AMD EPYC).", "PBEsol bands with spin–orbit coupling of a film, in VASP (26 atoms): 10,587 s on 32 vCPUs (AMD EPYC)."]}